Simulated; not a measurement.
{"series": "Guests put into the same voids of amorphous Ti₄₇N₃₃O₂₀, in which only the guest changes", "guest": "Hf", "host": "amorphous Ti₄₇N₃₃O₂₀", "what": "One extra Hf atom, put in turn into each cell's roomiest void and the roomiest that lies 4.5 Å or more from that, and the lowest way that was found out of the place in which it comes to rest. That can be the site of a host atom, which it has pushed away. These are single hops, often uphill or with neighbours moving too, and not a path across the film.", "method": "Plane-wave PAW DFT in our DFT code, in neutral cells at the host's own lattice, with a Gaussian smearing of 0.1 eV and no vibrational terms. r²SCAN relaxed the atoms to about 0.025 eV/Å, and ran climbing-image elastic bands to 0.06, at the one k-point (¼, ¼, ¼) and without the program's default test that a top has only one unstable direction. Its energies are single points with a search for lower electronic states, on a shifted 2×2×2 mesh, with a smooth cutoff centred on 540 eV, and are extrapolated to no smearing. PBEsol and RPBE have the same structures, scaled to the host's volume in that functional, with no relaxation or search of their own, so a very low barrier can come out negative. They start from r²SCAN's state, or for a foreign guest from V to Ni afresh, with a moment on it.", "search": "The learned potential PET-MAD-S 1.6 let the guest fall, up to six times, to any lower state that it found within 2 Å or behind a barrier under 0.3 eV. It then pulled it in up to 16 directions until it rested in a well 2 Å or more away, and relaxed up to six of those paths. r²SCAN ran up to four of the lowest. From r²SCAN's start, another learned potential then made bands to up to 32 points around the guest, and r²SCAN ran up to three of the lowest. Where r²SCAN met a lower start, both searches proposed again from there, for up to six rounds in all. r²SCAN's lowest band from the last start that moves the guest 1.8 Å or more is given, with any that ends in a well preferred. In 1 of the voids a like guest's result pointed to a much lower path or site, so its path, or its whole structure with this guest in its place, was tried too, with more rounds from any lower start. ", "definitions": "The solution energy is the cell's with the guest, less the host's and that of an atom of the guest's element. Where the host relaxed to a lower state once the guest was taken out, that state is the reference (host_settled_by_eV). The barrier is the path's top over its start, and the top over the element is the sum of those two. Any settling of the glass along the path counts in its top and end. Where the guest's resting place includes the chief moves of a still lower state, which the same cell reached once a guest was taken out in another run, that one is the reference (host_settled_in_another_run_by_eV). An element's reference is its crystal, relaxed in each functional: hexagonal close-packed Hf. A rate is (kT/h) exp(−barrier/kT), with that prefactor assumed, for a guest that is already at the start. It ignores the hop back, and so is no rate of diffusion. Neighbours lie within 0.45 Å of the sum of the two covalent radii. Charges and volumes are Bader's, and are null where the program warned of unstable basins at or beside the guest, and for Be, whose charges proved erratic. Moments are Hirshfeld's, and in a host that is otherwise no magnet a small one on the cell alone may be an artefact. atoms_near lists those within 3.6 Å of the guest, by their x, y and z from it in Å. band is at the one k-point, and gives each image's distance of the guest from its start in Å, and its energy in eV. Of the other bands, an unfinished one was usually stopped as too high, so its top is no saddle, and one to no well ends under 0.05 eV below its top. band's_warnings are the program's own codes. estimated_change_at_a_relaxed_volume_eV comes from the pressures and the bulk modulus, and isn't included in any value.", "lab_check": "This missed its check. It rests on three loose measurements of Cu's activation energy, with a mark of 25% on average. The last probably includes the energy of solution, and our mean top over the element is 58% under it. We found no value that we could use for amorphous Ta–N, Ta–Si–N, Ti–Si–N, W–N or a carbide. In 32 scored cases in metallic glasses the same barrier was on average 53% off, and too low in all. So these single hops' barriers and rates shouldn't be taken for those of long-range diffusion. No solution energy was checked.", "known_errors": "Sites differ, so in nitrides and carbides a case's mean solution energy has a standard error of about 0.24 eV (34% of its typical size), and its mean barrier one of 0.23 eV (18%). In other hosts those are 0.16 eV (26%) and 0.18 eV (16%). A missed path leaves a barrier too high, and a missed site leaves a solution energy too high and usually its barrier too low. A settling of the glass that no run exposed counts as binding, and leaves a solution energy too low. The later rounds of the search lowered the first round's top by over 0.1 eV in 161 of 791 voids. In 5% of hops the motion across the top is chiefly the host's, so the barrier of the guest's own step may differ. In 15 cases, a search twice as hard from another seed moved 90 solution energies by a mean of 0.24 eV (31% of their mean size): 22 down and 14 up by over 0.1 eV, and at worst by 2.0. It moved 88 barriers by a mean of 0.29 eV (22% of their mean size): 22 down and 24 up by over 0.1 eV, and at worst by 2.5. It moved those 15 cases' mean barriers by a mean of 0.16 eV (12% of their mean size). Going from the one k-point to the mesh moved 1309 barriers of voids and vacancies by a mean of 0.05 eV (5% of their mean size), and a 3×3×3 mesh then moved 16 voids' barriers by a mean of 0.02 eV (1% of their mean size). VASP's r²SCAN, on the same structures, differed from 23 barriers by a mean of 0.005 eV (0.5% of their mean size). The test of a top's order left 13 voids' barriers unchanged, 12 of them in metallic glasses. Three more, in trial cells of nitrides, gave no comparison, as the repeat found a lower start. No larger cell was tried.", "the_host": {"cells": "3 periodic cells with no surface, chosen from four or five for a low energy and no strong Bragg peak, though so small a cell can be partly ordered or demixed. Learned potentials quenched them from the melt (NEP89, under 1 GPa, at about 400 K/ps; PET-MAD-S 1.6 at about 700 K/ps), with springs to keep hot anions from pairing. The learned PET-MAD-S 1.6 annealed each briefly and kept whichever of 400 or more local disturbances, swaps of unlike atoms among them, lowered it, and r²SCAN relaxed it to about zero stress. Such a glass can still settle further, and a deposited film can be more porous, less pure or crystalline.", "atoms_in_a_cell": {"N": 40, "O": 24, "Ti": 56}, "in_r²SCAN_without_spin": {"density_g_cm3": 4.66, "one_cell's_rough_bulk_modulus_GPa": 180, "states_at_the_Fermi_level_per_eV_and_atom": 0.39, "mean_Bader_charges_e": {"N": -1.72, "O": -1.32, "Ti": 1.79}}}, "over_the_voids": {"solution_energy_eV": {"count": 5, "mean": {"r²SCAN": -0.78, "PBEsol": -1.28, "RPBE": -0.33}, "r²SCAN's_range": [-1.78, 0.28], "r²SCAN's_standard_error": 0.39, "methods'_agreement_beyond_0.05_eV": {"on_each_member's_sign": {"agree": 3, "disagree": 2}, "on_each_pair's_order": {"agree": 10, "disagree": 0}}}, "barrier_eV": {"count": 5, "mean": {"r²SCAN": 1.53, "PBEsol": 1.52, "RPBE": 1.33}, "r²SCAN's_range": [0.38, 2.81], "r²SCAN's_standard_error": 0.41, "methods'_agreement_beyond_0.05_eV": {"on_each_member's_sign": {"agree": 5, "disagree": 0}, "on_each_pair's_order": {"agree": 10, "disagree": 0}}}, "top_over_the_element_eV": {"count": 5, "mean": {"r²SCAN": 0.74, "PBEsol": 0.24, "RPBE": 1.0}, "r²SCAN's_range": [2.12], "r²SCAN's_standard_error": 0.46, "methods'_agreement_beyond_0.05_eV": {"on_each_member's_sign": {"agree": 4, "disagree": 1}, "on_each_pair's_order": {"agree": 9, "disagree": 1}}}}, "voids": [{"cell": 1, "solution_energy_eV": {"r²SCAN": -1.78, "PBEsol": -2.36, "RPBE": -1.38}, "barrier_eV": {"r²SCAN": 2.81, "PBEsol": 2.75, "RPBE": 2.5}, "top_over_the_element_eV": {"PBEsol": 0.39, "RPBE": 1.12}, "end_over_start_eV": {"PBEsol": 1.62, "RPBE": 1.58}, "log10_of_the_hop's_rate_per_s": {"100 °C": {"r²SCAN": -25.1, "PBEsol": -24.2, "RPBE": -20.9, "spread": 4.2}, "400 °C": {"r²SCAN": -7.9, "PBEsol": -7.4, "RPBE": -5.6, "spread": 2.3}}, "host_settled_in_another_run_by_eV": {"r²SCAN": 0.27}, "in_r²SCAN": {"start's_distance_from_the_void_Å": 0.6, "at_the_start": {"neighbours": {"N": {"count": 4, "shortest_Å": 2.12, "mean_Å": 2.18}, "O": {"count": 1, "shortest_Å": 2.17, "mean_Å": 2.17}, "Ti": {"count": 11, "shortest_Å": 2.78, "mean_Å": 3.13}}, "charge_e": 1.77, "volume_Å³": 13.2, "moment_μB": 0.0, "cell's_moment_μB": 0.5, "atoms_near": "N -1.29 1.25 1.13; N -0.98 -1.57 -1.08; O -0.70 1.39 -1.52; N 0.25 -1.07 1.88; N 1.44 -0.43 -1.74; Ti 1.57 1.56 -1.68; Ti -0.72 -2.64 0.77; Ti -0.65 0.50 2.78; Ti 1.05 -2.35 -1.35; Ti -1.62 -0.16 -2.46; Ti -0.53 3.01 0.05; O 1.08 1.50 2.56; Ti 2.60 1.29 1.37; Ti 3.11 -0.61 -0.64; Ti 2.03 -1.99 1.68; N 3.20 -0.60 1.21; Ti -3.02 -1.86 -0.56; N 1.27 -3.32 0.50"}, "host_atoms_displaced_over_1_Å_at_the_start": {"N": 2, "Ti": 1}, "rise_in_the_cell's_pressure_on_insertion_GPa": 0.36, "estimated_change_at_a_relaxed_volume_eV": {"solution_energy": 0.01, "barrier": -0.01}, "at_the_top": {"neighbours": {"N": {"count": 3, "shortest_Å": 2.01, "mean_Å": 2.09}, "O": {"count": 1, "shortest_Å": 1.97, "mean_Å": 1.97}, "Ti": {"count": 9, "shortest_Å": 2.7, "mean_Å": 3.21}}, "charge_e": 1.99, "volume_Å³": 13.7, "moment_μB": 0.0, "cell's_moment_μB": 0.7, "atoms_near": "O 1.05 1.16 1.19; N -0.61 -1.79 0.67; N -1.88 0.73 -0.34; N 1.98 -0.96 -0.32; Ti 2.50 1.01 -0.24; Ti -2.62 -0.93 0.59; Ti -1.12 2.37 -1.46; Ti 1.47 -2.65 0.28; Ti 0.65 3.02 0.99; O -0.94 0.90 3.15; N 2.40 1.16 -2.13; Ti 2.45 -1.04 -2.15; O -1.30 0.98 -3.01; Ti -1.26 -3.17 -0.70; Ti 0.84 0.93 -3.29"}, "moving_most_across_the_top": "the guest", "at_the_end": {"neighbours": {"N": {"count": 3, "shortest_Å": 2.06, "mean_Å": 2.15}, "O": {"count": 2, "shortest_Å": 2.09, "mean_Å": 2.09}, "Ti": {"count": 8, "shortest_Å": 2.82, "mean_Å": 3.26}}, "charge_e": 2.21, "volume_Å³": 12.5, "moment_μB": 0.0, "cell's_moment_μB": 0.8}, "jump_Å": 2.43, "neighbours_left_behind": 10, "other_atoms_that_moved_over_1_Å": ["Ti 1.9", "Ti 1.3", "O 1.1", "N 1.1", "N 1.0"], "band": [[0.0, 0.0], [0.1, 0.5], [0.3, 1.11], [0.4, 1.64], [0.3, 1.58], [0.3, 1.88], [0.4, 2.06], [0.9, 2.49], [1.6, 2.81], [2.2, 2.2], [2.4, 1.76]], "other_bands'_tops_eV": ["2.83", "3.25 (unfinished)", "3.38 (unfinished)", "3.50 (unfinished)", "3.65 (unfinished)", "4.26 (unfinished)"], "moved_with_spin": false, "rise_in_the_cell's_pressure_from_start_to_top_GPa": 1.38}}, {"cell": 1, "solution_energy_eV": {"PBEsol": -1.73, "RPBE": -0.3}, "barrier_eV": {"r²SCAN": 0.38, "PBEsol": 0.45, "RPBE": 0.18}, "top_over_the_element_eV": {"PBEsol": -1.28, "RPBE": -0.13}, "end_over_start_eV": {"r²SCAN": -0.55, "PBEsol": -0.33, "RPBE": -0.54}, "log10_of_the_hop's_rate_per_s": {"100 °C": {"r²SCAN": 7.8, "PBEsol": 6.8, "RPBE": 10.5, "spread": 3.7}, "400 °C": {"r²SCAN": 10.3, "PBEsol": 9.7, "RPBE": 11.8, "spread": 2.1}}, "in_r²SCAN": {"start's_distance_from_the_void_Å": 1.5, "at_the_start": {"neighbours": {"N": {"count": 4, "shortest_Å": 2.14, "mean_Å": 2.26}, "O": {"count": 3, "shortest_Å": 2.08, "mean_Å": 2.25}, "Ti": {"count": 9, "shortest_Å": 2.81, "mean_Å": 3.15}}, "charge_e": 2.39, "volume_Å³": 10.5, "moment_μB": 0.0, "cell's_moment_μB": 0.4}, "host_atoms_displaced_over_1_Å_at_the_start": {"N": 3, "Ti": 2}, "rise_in_the_cell's_pressure_on_insertion_GPa": -1.5, "estimated_change_at_a_relaxed_volume_eV": {"solution_energy": -0.05, "barrier": 0.04}, "at_the_top": {"neighbours": {"N": {"count": 3, "shortest_Å": 2.03, "mean_Å": 2.13}, "O": {"count": 2, "shortest_Å": 2.05, "mean_Å": 2.09}, "Ti": {"count": 9, "shortest_Å": 2.76, "mean_Å": 3.16}}, "charge_e": 2.25, "volume_Å³": 11.7, "moment_μB": 0.1, "cell's_moment_μB": 0.4, "atoms_near": "N 1.36 0.63 -1.36; O 0.24 1.31 1.56; O -1.01 -1.09 -1.54; N 1.20 -1.72 0.57; N -1.01 1.68 -0.97; Ti -0.31 0.74 -2.65; Ti -0.34 -2.89 0.09; Ti 2.53 -1.02 -1.07; Ti -1.43 2.40 0.98; N -2.27 0.70 1.78; Ti 0.64 2.89 -1.08; Ti -0.87 0.40 3.02; O 2.28 0.08 2.45; Ti -2.89 -1.56 -1.07; O -2.31 -2.58 0.41; N -3.41 0.18 -0.77; O -0.39 -1.47 3.19; Ti 1.77 -1.70 2.55; Ti 2.15 1.97 2.07; N 2.28 2.78 0.14"}, "moving_most_across_the_top": "Ti, 2.9 Å from the guest", "at_the_end": {"neighbours": {"N": {"count": 3, "shortest_Å": 2.07, "mean_Å": 2.23}, "O": {"count": 3, "shortest_Å": 2.01, "mean_Å": 2.16}, "Ti": {"count": 10, "shortest_Å": 2.95, "mean_Å": 3.38}}, "charge_e": 2.45, "volume_Å³": 11.1, "moment_μB": 0.0, "cell's_moment_μB": 0.9}, "jump_Å": 2.53, "neighbours_left_behind": 8, "other_atoms_that_moved_over_1_Å": ["Ti 2.1", "O 1.5", "N 1.4", "Ti 1.1", "N 1.1"], "band": [[0.0, 0.0], [0.6, 0.07], [0.9, 0.21], [1.0, 0.34], [1.2, 0.32], [1.6, 0.04], [1.9, -0.26], [2.2, -0.5], [2.2, -0.65], [2.4, -0.61], [2.5, -0.52]], "band's_warnings": ["neb_end_point"], "other_bands'_tops_eV": ["0.34", "0.34", "0.96 (unfinished)", "1.04 (unfinished)", "1.10 (unfinished)"], "moved_with_spin": false, "rise_in_the_cell's_pressure_from_start_to_top_GPa": 0.92}}, {"cell": 2, "solution_energy_eV": {"r²SCAN": 0.28, "PBEsol": -0.14, "RPBE": 0.5}, "barrier_eV": {"r²SCAN": 1.84, "PBEsol": 1.77, "RPBE": 1.88}, "top_over_the_element_eV": {"r²SCAN": 2.12, "PBEsol": 1.63, "RPBE": 2.38}, "end_over_start_eV": {"r²SCAN": 1.39, "PBEsol": 1.52, "RPBE": 1.34}, "log10_of_the_hop's_rate_per_s": {"100 °C": {"r²SCAN": -11.9, "PBEsol": -11.0, "RPBE": -12.5, "spread": 1.5}, "400 °C": {"r²SCAN": -0.6, "PBEsol": -0.1, "RPBE": -0.9, "spread": 0.8}}, "host_settled_by_eV": {"r²SCAN": 0.09}, "in_r²SCAN": {"start's_distance_from_the_void_Å": 0.3, "at_the_start": {"neighbours": {"N": {"count": 2, "shortest_Å": 2.11, "mean_Å": 2.12}, "O": {"count": 4, "shortest_Å": 2.08, "mean_Å": 2.14}, "Ti": {"count": 8, "shortest_Å": 2.76, "mean_Å": 3.01}}, "charge_e": 2.17, "volume_Å³": 11.0, "moment_μB": 0.0, "atoms_near": "O 0.81 -1.91 0.15; O -1.23 0.29 -1.65; N -0.54 1.97 0.51; N -1.50 -0.76 1.31; O 0.94 0.36 1.96; O 1.20 1.20 -1.43; Ti -1.15 1.05 2.28; Ti 0.26 -1.70 2.20; Ti -0.51 2.39 -1.55; Ti 0.41 -0.09 -2.88; Ti -2.64 -1.07 -0.59; Ti 1.66 2.11 1.16; Ti 3.12 0.37 -1.34; O -3.40 0.79 -0.12; Ti 0.02 -3.25 -1.33"}, "host_atoms_displaced_over_1_Å_at_the_start": {}, "rise_in_the_cell's_pressure_on_insertion_GPa": 1.95, "estimated_change_at_a_relaxed_volume_eV": {"solution_energy": -0.05, "barrier": 0.04}, "at_the_top": {"neighbours": {"N": {"count": 1, "shortest_Å": 2.75, "mean_Å": 2.75}, "O": {"count": 5, "shortest_Å": 2.04, "mean_Å": 2.11}, "Ti": {"count": 9, "shortest_Å": 2.64, "mean_Å": 3.2}}, "charge_e": 2.3, "volume_Å³": 11.5, "moment_μB": 0.0, "cell's_moment_μB": 0.3, "atoms_near": "O -0.67 -1.92 0.15; O -0.40 0.42 1.97; O -0.23 1.24 -1.66; O 1.89 -1.04 -0.34; O 1.52 1.61 0.06; Ti 1.84 0.65 -1.77; Ti 0.11 2.39 1.35; N -1.86 1.99 0.39; Ti -1.36 -1.59 2.09; O 0.90 -0.56 -2.88; Ti 1.09 -2.89 0.14; Ti -1.12 -0.07 -2.92; O 1.26 -1.98 2.09; O -2.67 0.33 -1.71; Ti -2.46 1.08 2.00; N -3.01 -0.70 1.34; Ti -1.95 2.33 -1.59"}, "moving_most_across_the_top": "the guest", "at_the_end": {"neighbours": {"O": {"count": 6, "shortest_Å": 2.04, "mean_Å": 2.11}, "Ti": {"count": 8, "shortest_Å": 2.67, "mean_Å": 3.19}}, "charge_e": 2.35, "volume_Å³": 10.7, "moment_μB": 0.0, "cell's_moment_μB": 0.4}, "jump_Å": 2.26, "neighbours_left_behind": 7, "other_atoms_that_moved_over_1_Å": [], "band": [[0.0, 0.0], [0.1, 0.2], [0.3, 0.62], [0.7, 0.86], [1.0, 1.5], [1.4, 1.92], [1.8, 1.73], [2.1, 1.47], [2.2, 1.4], [2.3, 1.35]], "other_bands'_tops_eV": ["1.92", "1.92", "1.92", "1.97", "2.43 (unfinished)"], "moved_with_spin": false, "rise_in_the_cell's_pressure_from_start_to_top_GPa": -0.69}}, {"cell": 2, "solution_energy_eV": {"r²SCAN": -0.05, "PBEsol": -0.39, "RPBE": 0.24}, "barrier_eV": {"r²SCAN": 1.0, "PBEsol": 1.01, "RPBE": 0.88}, "top_over_the_element_eV": {"r²SCAN": 0.95, "PBEsol": 0.62, "RPBE": 1.12}, "end_over_start_eV": {"r²SCAN": 0.82, "PBEsol": 0.74, "RPBE": 0.77}, "log10_of_the_hop's_rate_per_s": {"100 °C": {"r²SCAN": -0.6, "PBEsol": -0.7, "RPBE": 1.0, "spread": 1.7}, "400 °C": {"r²SCAN": 5.6, "PBEsol": 5.6, "RPBE": 6.6, "spread": 1.0}}, "in_r²SCAN": {"start's_distance_from_the_void_Å": 2.0, "at_the_start": {"neighbours": {"N": {"count": 2, "shortest_Å": 2.08, "mean_Å": 2.12}, "O": {"count": 4, "shortest_Å": 2.09, "mean_Å": 2.18}, "Ti": {"count": 10, "shortest_Å": 2.74, "mean_Å": 3.27}}, "charge_e": 2.33, "volume_Å³": 11.0, "moment_μB": 0.0, "cell's_moment_μB": 0.9, "atoms_near": "N -0.92 1.87 0.04; O 0.07 0.35 -2.06; N -0.40 -0.67 2.01; O 1.91 -0.78 -0.70; O 1.47 1.13 1.22; O -2.14 -0.61 -0.26; Ti -1.97 0.88 -1.68; Ti 1.58 -0.61 2.21; Ti 0.17 2.51 1.55; Ti -2.39 -0.64 1.87; O -0.46 -3.10 -0.11; Ti 1.52 -2.81 -0.76; Ti -0.40 -2.70 1.87; Ti 2.26 0.19 -2.43; O 0.40 -2.41 -2.58"}, "host_atoms_displaced_over_1_Å_at_the_start": {"Ti": 1}, "rise_in_the_cell's_pressure_on_insertion_GPa": 1.97, "estimated_change_at_a_relaxed_volume_eV": {"solution_energy": -0.09, "barrier": -0.07}, "at_the_top": {"neighbours": {"N": {"count": 3, "shortest_Å": 2.09, "mean_Å": 2.34}, "O": {"count": 3, "shortest_Å": 2.03, "mean_Å": 2.06}, "Ti": {"count": 9, "shortest_Å": 2.8, "mean_Å": 3.22}}, "charge_e": 2.31, "volume_Å³": 11.2, "moment_μB": 0.0, "atoms_near": "O -0.76 -0.23 -1.87; O 1.20 -1.59 -0.54; N -1.65 1.22 0.37; O 0.84 0.67 1.80; N 1.63 1.05 -0.99; N -1.17 -1.33 2.11; Ti 1.56 -0.56 -2.26; Ti -0.68 1.91 2.03; Ti 0.71 -1.26 2.52; Ti 2.62 1.18 0.80; Ti -2.79 0.14 -1.24; Ti -1.31 2.86 -0.76; O -3.14 -1.35 0.03; O -0.33 3.42 1.01; Ti 0.68 -3.50 -0.45"}, "moving_most_across_the_top": "the guest", "at_the_end": {"neighbours": {"N": {"count": 2, "shortest_Å": 2.12, "mean_Å": 2.21}, "O": {"count": 5, "shortest_Å": 2.04, "mean_Å": 2.36}, "Ti": {"count": 8, "shortest_Å": 2.56, "mean_Å": 3.02}}, "charge_e": 2.11, "volume_Å³": 11.2, "moment_μB": 0.0}, "jump_Å": 2.29, "neighbours_left_behind": 6, "other_atoms_that_moved_over_1_Å": ["Ti 1.1"], "band": [[0.0, 0.0], [0.5, 0.62], [1.1, 1.0], [1.4, 0.98], [1.5, 0.78], [1.5, 0.59], [1.5, 0.8], [1.6, 0.93], [1.6, 0.94], [1.9, 0.97], [2.3, 0.81]], "band's_warnings": ["neb_end_point"], "other_bands'_tops_eV": ["1.07", "1.81 (unfinished)", "1.93 (unfinished)", "2.68 (unfinished)"], "moved_with_spin": false, "rise_in_the_cell's_pressure_from_start_to_top_GPa": 0.65}}, {"cell": 3, "solution_energy_eV": {"r²SCAN": -1.32, "PBEsol": -1.79, "RPBE": -0.71}, "barrier_eV": {"r²SCAN": 1.59, "PBEsol": 1.62, "RPBE": 1.22}, "top_over_the_element_eV": {"r²SCAN": 0.27, "PBEsol": -0.17, "RPBE": 0.51}, "end_over_start_eV": {"r²SCAN": 1.37, "PBEsol": 1.46, "RPBE": 0.88}, "log10_of_the_hop's_rate_per_s": {"100 °C": {"r²SCAN": -8.6, "PBEsol": -9.0, "RPBE": -3.6, "spread": 5.4}, "400 °C": {"r²SCAN": 1.2, "PBEsol": 1.0, "RPBE": 4.0, "spread": 3.0}}, "in_r²SCAN": {"start's_distance_from_the_void_Å": 2.6, "at_the_start": {"neighbours": {"N": {"count": 1, "shortest_Å": 2.45, "mean_Å": 2.45}, "O": {"count": 5, "shortest_Å": 2.0, "mean_Å": 2.1}, "Ti": {"count": 9, "shortest_Å": 2.93, "mean_Å": 3.23}}, "charge_e": 2.43, "volume_Å³": 10.8, "moment_μB": 0.0, "cell's_moment_μB": 0.3, "atoms_near": "O -1.48 -1.34 -0.20; O 0.31 1.11 -1.73; O 1.20 -0.94 1.46; O 0.41 1.50 1.46; O 0.80 -1.73 -1.09; N -1.95 1.48 0.05; Ti -0.08 0.14 2.92; O 2.88 0.31 -0.51; Ti -0.37 2.95 0.19; Ti 2.54 -1.70 0.02; Ti -2.19 -1.65 1.63; Ti -1.66 1.89 -1.96; N -1.99 -0.23 -2.52; Ti -0.61 -3.16 -0.63; Ti -0.20 -0.25 -3.35; Ti -3.28 -0.12 -0.95"}, "host_atoms_displaced_over_1_Å_at_the_start": {"N": 2, "Ti": 1}, "rise_in_the_cell's_pressure_on_insertion_GPa": 0.14, "estimated_change_at_a_relaxed_volume_eV": {"solution_energy": 0.0, "barrier": -0.1}, "at_the_top": {"neighbours": {"N": {"count": 1, "shortest_Å": 2.28, "mean_Å": 2.28}, "O": {"count": 6, "shortest_Å": 2.02, "mean_Å": 2.23}, "Ti": {"count": 9, "shortest_Å": 2.78, "mean_Å": 3.2}}, "charge_e": 2.44, "volume_Å³": 10.4, "moment_μB": 0.0, "cell's_moment_μB": 0.7}, "moving_most_across_the_top": "O, 2.8 Å from the guest", "at_the_end": {"neighbours": {"N": {"count": 1, "shortest_Å": 2.3, "mean_Å": 2.3}, "O": {"count": 5, "shortest_Å": 2.02, "mean_Å": 2.1}, "Ti": {"count": 10, "shortest_Å": 2.8, "mean_Å": 3.13}}, "charge_e": 2.23, "volume_Å³": 11.0, "moment_μB": 0.0, "cell's_moment_μB": 0.2}, "jump_Å": 2.65, "neighbours_left_behind": 10, "other_atoms_that_moved_over_1_Å": ["Ti 1.5", "N 1.1"], "band": [[0.0, 0.0], [0.0, 0.25], [0.1, 0.08], [0.3, 0.25], [0.7, 0.86], [1.2, 1.01], [1.6, 1.33], [2.0, 1.35], [2.2, 1.56], [2.6, 1.46], [2.6, 1.39]], "other_bands'_tops_eV": ["1.67", "1.81 (unfinished)"], "moved_with_spin": false, "rise_in_the_cell's_pressure_from_start_to_top_GPa": 2.07}}, {"cell": 3, "no_barrier": "The cell has partly ordered around this guest, so this place gives no value."}], "run_times": ["a search for paths on the learned potential PET-MAD-S 1.6 (121 atoms): 6,819 s on 16 vCPUs (AMD EPYC).", "r²SCAN relaxations and elastic bands in our DFT code, for a guest in a void, 26 runs (120 to 121 atoms): 25 to 110 s each on one H100.", "searches for saddles and their ends with a learned potential, and not DFT, 13 runs (121 atoms): 51 to 167 s each on one shared H100.", "a search for paths on the learned potential PET-MAD-S 1.6, 7 runs (121 atoms): 1,249 to 3,582 s each on 4 vCPUs (AMD EPYC, Intel Xeon).", "searches for lower electronic states, and single points in r²SCAN, PBEsol and RPBE, in our DFT code, 9 runs (120 to 121 atoms): 41 to 195 s each on one H100.", "r²SCAN relaxation of an element's crystal in our DFT code (2 atoms): 45 s on 8 vCPUs (AMD EPYC).", "PBEsol relaxation of an element's crystal in our DFT code (2 atoms): 43 s on 8 vCPUs (Intel Xeon).", "RPBE relaxation of an element's crystal in our DFT code (2 atoms): 94 s on 8 vCPUs (Intel Xeon).", "searches for lower electronic states, and single points in r²SCAN, PBEsol and RPBE, in our DFT code, 3 runs (120 atoms): 40 to 101 s each on one H200."]}